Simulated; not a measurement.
{"formula": "CsAlSi", "space_group": "P4/nmm", "property": "Bader charges", "method": {"name": "r²SCAN+rVV10, with Bader's analysis of the density", "program": "our DFT code", "known_error": "In our tests on over 100 crystals, our DFT code's and VASP's mean charges of an element differed by 0.01 e in the median, and by about 0.3 e at most, in perchlorates, where our DFT code's match a calculation with all the electrons."}, "notes": ["A Bader charge is not an oxidation state: in a salt it's usually smaller, and in an alloy it also counts how the atoms share the space.", "Our own script averages the atoms' charges, and gives any maximum of the density on a bond between two like atoms of a non-metal or metalloid to those atoms.", "Electrons between the atoms, as in an electride, count as an atom's unless the density has a maximum there."], "caution": "The crystal's structure or ground state is in some doubt; see the notes after the results.", "values": {"mean_charges_e": {"Cs": 0.63, "Al": 1.67, "Si": -2.3}, "mean_basin_volumes_Å3": {"Cs": 36.6, "Al": 9.7, "Si": 37.7}}, "structure": {"origin_choice": 2, "cell": {"a": 4.29, "c": 9.125}, "sites": [["Cs", "2c", 0.25, 0.25, 0.3541], ["Al", "2a", 0.75, 0.25, 0], ["Si", "2c", 0.25, 0.25, 0.8412]], "relaxed_in": "r²SCAN+rVV10", "starting_structure": "a calculated one from the Alexandria database"}, "ground_state": {"method": "r²SCAN+rVV10", "program": "our DFT code", "energy_above_hull_meV_per_atom": 0, "magnetic_order": "none"}, "notes_on_the_results": {"notes": ["The remaining notes are on the crystal's structure and ground state.", "The crystal's relaxation moved far from the starting structure.", "The crystal's relaxation began in space group P2_1/m with 6 atoms in the primitive cell, and ended within 0.03 Å of the higher symmetry of space group P4/nmm.", "The crystal's strongest bonds, judged by their lengths, formed layers before its relaxation, and now form a three-dimensional network."]}, "run_times": {"this_property": ["Our DFT code, r²SCAN+rVV10 single point with Bader charges (6 atoms, 504 k-points): 20 s on 4 vCPUs (Intel Xeon)."]}}